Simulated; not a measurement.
{"formula": "CuInZrSe3", "space_group": "P2_1/m", "property": "effective masses", "method": {"name": "r²SCAN without spin–orbit coupling or phonons, as the bare bands' conductivity masses, averaged over each edge's carriers at 300 K", "program": "The DFT code and BoltzTraP2 26.3.1"}, "notes": ["A carrier's mass is the harmonic mean over directions.", "The distance to the next band is the least at one k-point, among the states within 0.1 eV of the edge.", "Spin–orbit coupling on its heavy atoms can change the masses markedly.", "Coordinates of k are in the reciprocal axes of the conventional cell.", "The remaining notes are on the crystal's structure and ground state.", "r²SCAN puts Cu's and Ag's filled d levels too high, so such a compound's gap is typically 0.6 to 1.1 eV too narrow, and can close."], "caution": "Some of these results are doubtful; see the notes after them.", "structure": {"cell": {"a": 8.733, "b": 3.86, "c": 9.292, "beta": 110.12}, "sites": [["Cu", "2e", 0.0817, 0.25, 0.0988], ["In", "2e", 0.2167, 0.25, 0.7503], ["Zr", "2e", 0.6877, 0.25, 0.6658], ["Se", "2e", 0.1108, 0.25, 0.3681], ["Se", "2e", 0.5385, 0.25, 0.3473], ["Se", "2e", 0.7786, 0.25, 0.9663]], "relaxed_in": "r²SCAN", "starting_structure": "a calculated one from the Alexandria database"}, "values": {"electron_mass_mₑ": 0.89, "electron_masses_by_direction_mₑ": {"along b": 0.38, "at 15° from a": 1.6, "at 15° from the normal to the ab plane": 8.1}, "electron_density_of_states_mass_mₑ": 1.5, "effective_density_of_conduction_states_at_300_K_per_cm3": 4.7e+19, "conduction_bottom_at": "zone-boundary point k = (0.5, 0, 0)", "distance_to_the_next_conduction_band_eV": 0.19, "hole_mass_mₑ": 0.45, "hole_masses_by_direction_mₑ": {"at 17° from [101]": 0.34, "at 13° from [10−1]": 0.45, "along b": 0.67}, "hole_density_of_states_mass_mₑ": 0.44, "effective_density_of_valence_states_at_300_K_per_cm3": 7.3e+18, "valence_top_at": "zone-boundary point k = (0.5, 0, −0.5)", "distance_to_the_next_valence_band_eV": 0.1}, "ground_state": {"method": "r²SCAN", "program": "dft", "energy_above_hull_meV_per_atom": 61, "magnetic_order": "none"}, "notes_on_the_results": {"notes": ["The gap of these bands, 0.35 eV, is well under HSE06's with spin–orbit coupling, 0.62, so their edges may be other states than the real ones, or have other shapes."], "on_the_method": {"known_error": "These bands' gap is far from HSE06's, which our tests don't cover, and a light band's mass can then be off by a factor of two or more."}}, "run_times": {"this_property": ["r²SCAN single point with band energies, 6 runs (12 atoms, 72 k-points): from 11 s (bands at 52 k-points) to 23 s (bands at 320 k-points) on 16 vCPUs (AMD EPYC), summing to 99 s.", "BoltzTraP2, band interpolation and Boltzmann transport (12 atoms, 5 bands, 691 irreducible k-points): 27 s on 4 vCPUs (AMD EPYC).", "Together these used 28 vCPU-minutes."]}}